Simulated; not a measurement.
{"formula": "PbZrBr6", "space_group": "C2/m", "property": "effective masses", "method": {"name": "r²SCAN+rVV10 without spin–orbit coupling or phonons, as the bare bands' conductivity masses, averaged over each edge's carriers at 300 K", "program": "The DFT code and BoltzTraP2 26.3.1", "known_error": "Without spin–orbit coupling, masses in compounds of Tl, Pb, Bi, Po or At can be far off, and in our tests on two lead chalcogenides were about four times the measured ones or more."}, "notes": ["A carrier's mass is the harmonic mean over directions.", "The distance to the next band is the least at one k-point, among the states within 0.1 eV of the edge.", "Spin–orbit coupling on its heavy atoms can change the masses markedly.", "Coordinates of k are in the reciprocal axes of the conventional cell.", "The remaining notes are on the crystal's structure and ground state.", "The gap of a halide in r²SCAN+rVV10 is typically 25 to 35% too narrow, by our tests.", "With spin–orbit coupling a gap in r²SCAN+rVV10 is usually too narrow, so it needn't be nearer the real one than the gap without."], "values": {"electron_mass_mₑ": 2.0, "electron_masses_by_direction_mₑ": {"at 4° from [101]": 0.86, "at 5° from [10−1]": 4.9, "along b": 8.1}, "electron_mass_within_layers_mₑ": 1.5, "electron_density_of_states_mass_mₑ": 3.4, "effective_density_of_conduction_states_at_300_K_per_cm3": 1.6e+20, "conduction_bottom_at": "zone-boundary point k = (0, 1, 0.5)", "distance_to_the_next_conduction_band_eV": 0.1, "hole_mass_mₑ": 0.69, "hole_masses_by_direction_mₑ": {"along [101]": 0.32, "at 2° from [10−1]": 0.99, "along b": 6.0}, "hole_mass_within_layers_mₑ": 0.48, "hole_density_of_states_mass_mₑ": 2.4, "effective_density_of_valence_states_at_300_K_per_cm3": 9.3e+19, "valence_top_at": "zone-boundary point k = (0.5, 0.5, 0)", "distance_to_the_next_valence_band_eV": 0.26}, "structure": {"cell": {"a": 7.067, "b": 11.416, "c": 6.908, "beta": 106.78}, "sites": [["Pb", "2a", 0, 0, 0], ["Zr", "2d", 0, 0.5, 0.5], ["Br", "4i", 0.2485, 0, 0.7128], ["Br", "8j", 0.2079, 0.3346, 0.735]], "relaxed_in": "r²SCAN+rVV10", "starting_structure": "a calculated one from the Alexandria database"}, "ground_state": {"method": "r²SCAN+rVV10", "program": "dft", "energy_above_hull_meV_per_atom": 33, "magnetic_order": "none"}, "run_times": {"this_property": ["r²SCAN+rVV10 single point with band energies, 6 runs (8 atoms, 32 k-points): from 5 s (bands at 283 k-points) to 14 s (bands at 320 k-points) on 16 vCPUs, summing to 57 s.", "BoltzTraP2, band interpolation and Boltzmann transport (8 atoms, 7 bands, 742 irreducible k-points): 27 s on 4 vCPUs (AMD EPYC).", "Together these used 17 vCPU-minutes."]}}